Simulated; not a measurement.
{"material": "HfO2 with Al on 12.5% of the cation sites and Nb on 12.5% of the cation sites, stress-free", "wanted": "its permittivity, stiffness and piezoelectric constants", "series": ["Fluorite oxides with 4 Al on cation sites and 4 Nb on cation sites, in a cell of 32 formula units, stress-free: the host changes", "HfO2 with n Al on cation sites and n Nb on cation sites, in a cell of 32 formula units, stress-free: the number n changes", "HfO2 with 4 X on cation sites and 4 Nb on cation sites, in a cell of 32 formula units, stress-free: the element X changes"], "method": "Plane-wave PAW DFT in our DFT code, at 0 K, in a neutral periodic cell of 32 formula units, Hf24Al4Nb4O64, with a smooth cutoff centred at 570 eV (510 in HSE06). Structures were searched with the learned potential PET-MAD, and relaxed on the forces of r²SCAN+rVV10. The cations are in one fixed quasi-random arrangement. The search for the tetragonal phase leans against forms in which Hf and Zr lose their eighth bond, so such a form can lie lower. The cell's edges are relaxed and its angles held, but for the monoclinic one. Values in r²SCAN, PBEsol, LDA and HSE06 are each relaxed again in that functional, on its own lattice. Gaps are between the last filled and the first empty level on four k-points that include Γ, after a search for lower electronic states. Optical permittivities and Born charges are by perturbation theory, on k-points that our DFT code refines. The ions' harmonic response, the stiffness and the Berry phases are by finite differences on the k-point (¼, ¼, ¼), and in HSE06 on those four points.", "definitions": "Permittivities are relative and at fixed strain, stiffnesses are at fixed field, and piezoelectric constants are the proper ones. All are those of one domain, with no part from moving walls, hopping defects or a change of phase. Axes 1, 2 and 3 are x, y and z, which lie along or near each cell's a, b and c. In the polar phase a is the long axis, and c points along the polarisation as counted from the fluorite structure. The tetragonal phase has a cell like the fluorite's, and its fourfold axis is that of its largest shift, which is usually a. d33f is along c, with the plane across it clamped. A mean is a third of the trace. The effective polar frequency is that at which one vibration with all the Born charges' strength would give the ions' part of the permittivity. The shifts are means along axis 3, for a field or a strain along it, and linearity is tested only there. Coordinations are Hoppe's effective ones.", "known_errors": ["Mean errors of r²SCAN+rVV10 against measurements at room temperature, with marks that were set beforehand: monoclinic and polar fluorites' static permittivity, 17% on 4 values (mark 25%); bulk yttria-stabilised zirconia's static permittivity, 21% on 4 values (mark 20%) and 44% on 1 change with doping, which misses; doped tetragonal and cubic films' static permittivity, 41% on 6 values (mark 25%), which misses; yttria-stabilised zirconia's optical permittivity, 9% on 1 value (mark 10%).", "For HfO2 and its alloys alone, the sizes were off by these amounts: static permittivity −31 to +145% (8 values).", "For ZrO2 and its alloys alone, the sizes were off by these amounts: static permittivity −11 to +27% (6 values); optical permittivity +9% (1 value).", "Laboratories differ by up to about half on these permittivities. Stiffnesses, piezoelectric constants, strained films and uncompensated vacancies weren't checked against measurements.", "Against denser k-meshes, in one or two doped cells, the semilocal permittivities, stiffnesses and e33 moved by 0.2% at most, and the shears' e by under 2%, but the one k-point splits tetragonal HfO2's two equal principal values by up to 6%.", "In 16 polar cells VASP, along our DFT code's patterns of shifts, differed on average by 2.9% in the ions' part of ε33, 3.7% in e33 and 0.6% in C33.", "In 3 doped hafnias, the standard deviation between two or three quasi-random arrangements was 0 to 2% in the monoclinic phase's mean static permittivity, 1 to 5% in the polar one's, 18 to 39% in the tetragonal one's and 7 to 43% in e33.", "In 5 doped zirconias, the standard deviation between two or three quasi-random arrangements was 0 to 1% in the monoclinic phase's mean static permittivity, 1 to 10% in the polar one's, 2 to 7% in the tetragonal one's and 3 to 32% in e33."], "doubts": ["Some of these results are doubtful; see the notes after them."], "phases": {"polar orthorhombic (Pca2₁)": {"mean_static_permittivity": {"r²SCAN+rVV10": 24.5, "PBEsol": 25.5, "LDA": 23.5}, "static_permittivity_11_22_33": {"r²SCAN+rVV10": [18.8, 27.2, 27.7], "PBEsol": [20.0, 28.2, 28.3], "LDA": [19.5, 25.9, 25.1]}, "mean_optical_permittivity": {"r²SCAN+rVV10": 4.76, "PBEsol": 5.19, "LDA": 5.26}, "e33_C_per_m2": {"r²SCAN+rVV10": -2.09, "PBEsol": -2.0, "LDA": -1.56}, "e31_C_per_m2": {"r²SCAN+rVV10": -3.73, "PBEsol": -3.53, "LDA": -2.45}, "e32_C_per_m2": {"r²SCAN+rVV10": -2.04, "PBEsol": -1.99, "LDA": -1.63}, "e15_C_per_m2": {"r²SCAN+rVV10": -0.7, "PBEsol": -0.66, "LDA": -0.33}, "e24_C_per_m2": {"r²SCAN+rVV10": 0.43, "PBEsol": 0.47, "LDA": 0.9}, "d33_pm_per_V": {"r²SCAN+rVV10": -6.1, "PBEsol": -6.7, "LDA": -2.2}, "d31_pm_per_V": {"r²SCAN+rVV10": -19.8, "PBEsol": -20.2, "LDA": -6.8}, "d32_pm_per_V": {"r²SCAN+rVV10": -0.1, "PBEsol": -0.5, "LDA": -1.5}, "d15_pm_per_V": {"r²SCAN+rVV10": -17.3, "PBEsol": -17.6, "LDA": -4.6}, "d24_pm_per_V": {"r²SCAN+rVV10": 0.9, "PBEsol": 0.9, "LDA": 11.3}, "d33f_pm_per_V": {"r²SCAN+rVV10": -6.58, "PBEsol": -7.0, "LDA": -4.14}, "C11_C22_C33_GPa": {"r²SCAN+rVV10": [217, 373, 356], "PBEsol": [215, 353, 337], "LDA": [314, 379, 379]}, "C23_C13_C12_GPa": {"r²SCAN+rVV10": [116, 36, 85], "PBEsol": [108, 38, 82], "LDA": [126, 82, 116]}, "C44_C55_C66_GPa": {"r²SCAN+rVV10": [78, 48, 97], "PBEsol": [72, 45, 93], "LDA": [77, 69, 112]}, "Hill_bulk_and_shear_moduli_GPa": {"r²SCAN+rVV10": [141, 82], "PBEsol": [133, 77], "LDA": [188, 97]}, "gap_eV": {"r²SCAN+rVV10": 3.48, "PBEsol": 3.08, "LDA": 2.97}, "lattice_constants_A": {"r²SCAN+rVV10": [5.28, 4.939, 5.01], "PBEsol": [5.27, 4.942, 5.007], "LDA": [5.184, 4.903, 4.953]}, "no_value": {"r²SCAN": "It relaxed to a structure nearer to the Pbcn phase. It ended 0.11 Å rms from the pure Pbcn phase, with 0 atoms over 0.7 Å from its sites, and 0% of the way to the monoclinic phase.", "HSE06": "It relaxed to a structure nearer to the Pbcn phase. It ended 0.11 Å rms from the pure Pbcn phase, with 0 atoms over 0.7 Å from its sites, and 0% of the way to the monoclinic phase."}, "what_explains_them_in_r²SCAN+rVV10": {"volume_per_cation_site_A3": 32.66, "density_g_per_cm3": 9.194, "by_element": {"Al": {"coordination": 5.4, "bond_A": 1.929, "bader_charge_e": 2.6, "mean_born_charge_e": 3.38, "shift_against_O_pm_per_MV_per_cm": 0.61, "shift_against_O_pm_per_percent_of_strain": -0.73}, "Hf": {"coordination": 6.4, "bond_A": 2.11, "bader_charge_e": 2.73, "mean_born_charge_e": 5.22, "shift_against_O_pm_per_MV_per_cm": 0.98, "shift_against_O_pm_per_percent_of_strain": -1.35}, "Nb": {"coordination": 5.9, "bond_A": 2.011, "bader_charge_e": 2.88, "mean_born_charge_e": 6.07, "shift_against_O_pm_per_MV_per_cm": 0.96, "shift_against_O_pm_per_percent_of_strain": -1.93}, "O": {"coordination": 3.1, "bond_A": 2.071, "bader_charge_e": -1.36, "mean_born_charge_e": -2.55}}, "largest_shear_stress_that_the_held_shape_leaves_GPa": 0.9, "anions'_mean_polar_shift_A": 0.211, "effective_polar_frequency_per_cm": 292, "ions'_part_of_the_permittivity_33": {"linear": 22.9, "between fields of ±1 MV/cm": 23.0}, "with_the_ions_clamped": {"e33_C_per_m2": 0.52, "C33_GPa": 464}, "ions'_part_of_e33_C_per_m2": {"linear": -2.61, "between strains of ±0.5%": -2.63}}}, "tetragonal (P4₂/nmc)": {"not_found": "It relaxed to a structure nearer to the polar phase. It ended 0.33 Å rms from the pure polar phase, with 4 atoms over 0.7 Å from its sites, and 44% of the way to the Pbcn phase."}, "monoclinic (P2₁/c)": {"mean_static_permittivity": {"r²SCAN+rVV10": 19.1, "r²SCAN": 19.8, "PBEsol": 20.1, "LDA": 19.0, "HSE06": 18.8}, "static_permittivity's_principal_values": {"r²SCAN+rVV10": [15.8, 19.9, 21.6], "r²SCAN": [16.5, 20.5, 22.3], "PBEsol": [16.6, 20.9, 22.8], "LDA": [15.6, 19.8, 21.5], "HSE06": [15.7, 19.4, 21.4]}, "mean_optical_permittivity": {"r²SCAN+rVV10": 4.68, "r²SCAN": 4.65, "PBEsol": 5.08, "LDA": 5.11, "HSE06": 4.34}, "Hill_bulk_and_shear_moduli_GPa": {"r²SCAN+rVV10": [211, 94]}, "gap_eV": {"r²SCAN+rVV10": 3.27, "r²SCAN": 3.33, "PBEsol": 2.86, "LDA": 2.84, "HSE06": 4.58}, "lattice_constants_A": {"r²SCAN+rVV10": [5.276, 5.036, 5.065], "r²SCAN": [5.298, 5.052, 5.071], "PBEsol": [5.266, 5.035, 5.074], "LDA": [5.21, 4.99, 5.041], "HSE06": [5.298, 5.059, 5.07]}, "what_explains_them_in_r²SCAN+rVV10": {"angles_deg": [90.0, 90.0, 98.4], "volume_per_cation_site_A3": 33.29, "density_g_per_cm3": 9.022, "by_element": {"Al": {"coordination": 5.2, "bond_A": 1.926, "bader_charge_e": 2.6, "mean_born_charge_e": 3.43, "shift_against_O_pm_per_MV_per_cm": 0.8}, "Hf": {"coordination": 6.5, "bond_A": 2.113, "bader_charge_e": 2.72, "mean_born_charge_e": 5.16, "shift_against_O_pm_per_MV_per_cm": 0.54}, "Nb": {"coordination": 6.3, "bond_A": 2.025, "bader_charge_e": 2.88, "mean_born_charge_e": 6.07, "shift_against_O_pm_per_MV_per_cm": 0.49}, "O": {"coordination": 3.2, "bond_A": 2.08, "bader_charge_e": -1.36, "mean_born_charge_e": -2.53}}, "largest_shear_stress_that_the_held_shape_leaves_GPa": 1.1, "effective_polar_frequency_per_cm": 340, "ions'_part_of_the_permittivity_33": {"linear": 15.1, "between fields of ±1 MV/cm": 15.2}}}}, "changes": {"from": "HfO2, stress-free", "the polar phase's mean static permittivity": {"r²SCAN+rVV10": 3.6, "PBEsol": 3.2, "LDA": 2.4, "methods_agree_on_the_sign": "yes"}, "the polar phase's e33, in C/m²": {"r²SCAN+rVV10": -0.69, "PBEsol": -0.66, "LDA": -0.09, "methods_agree_on_the_sign": "yes"}, "the polar phase's d33 with its plane clamped, in pm/V": {"r²SCAN+rVV10": -3.16, "PBEsol": -3.58, "LDA": -0.5, "methods_agree_on_the_sign": "yes"}, "the monoclinic phase's mean static permittivity": {"r²SCAN+rVV10": 1.8, "r²SCAN": 2.2, "PBEsol": 1.9, "LDA": 1.5, "HSE06": 1.8, "methods_agree_on_the_sign": "yes"}}, "r²SCAN+rVV10_structure_of_the_polar_phase": {"cell_A": [[10.559, 0.0, 0.0], [0.0, 9.878, 0.0], [0.0, 0.0, 10.021]], "fractional_positions": {"Al": "0.9636 0.9971 0.9919; 0.5306 0.7436 0.7238; 0.4718 0.5054 0.4852; 0.1929 0.2245 0.0022", "Hf": "0.9856 0.9897 0.5066; 0.0122 0.7638 0.7575; 0.0162 0.7632 0.2504; 0.9819 0.4937 0.9964; 0.9912 0.4933 0.5037; 0.0169 0.2511 0.7591; 0.0218 0.2496 0.2512; 0.7576 0.9882 0.7520; 0.7708 0.9912 0.2485; 0.7276 0.7603 0.9978; 0.7326 0.7493 0.4983; 0.7734 0.4942 0.2512; 0.7328 0.2549 0.0070; 0.7407 0.2550 0.4993; 0.4836 0.9959 0.9920; 0.4874 0.9843 0.5105; 0.5158 0.7604 0.2526; 0.4859 0.4969 0.9968; 0.5182 0.2632 0.7471; 0.2679 0.9961 0.7547; 0.2717 0.0024 0.2435; 0.2315 0.7616 0.0068; 0.2375 0.7625 0.5063; 0.2390 0.2605 0.5074", "Nb": "0.7672 0.4893 0.7501; 0.5182 0.2656 0.2584; 0.2874 0.5051 0.7449; 0.2685 0.4880 0.2474", "O": "0.8520 0.8552 0.8743; 0.8858 0.8517 0.6270; 0.8635 0.8541 0.3758; 0.8984 0.8662 0.1215; 0.9326 0.5867 0.8188; 0.8185 0.5847 0.5784; 0.9352 0.5944 0.3297; 0.8165 0.5947 0.0727; 0.8524 0.3592 0.8729; 0.8999 0.3569 0.6285; 0.8660 0.3574 0.3771; 0.8980 0.3579 0.1259; 0.9270 0.0883 0.8303; 0.8193 0.0895 0.5795; 0.9305 0.0928 0.3339; 0.8196 0.0908 0.0723; 0.5963 0.8729 0.8677; 0.6348 0.8776 0.6263; 0.6158 0.8978 0.3757; 0.6407 0.8966 0.1226; 0.6850 0.6468 0.8119; 0.5659 0.6413 0.5652; 0.6836 0.6590 0.3184; 0.5661 0.6589 0.0743; 0.6141 0.3963 0.8789; 0.6623 0.3779 0.6410; 0.5986 0.3929 0.3921; 0.6461 0.3928 0.1346; 0.6737 0.1483 0.8384; 0.5765 0.1507 0.5783; 0.6855 0.1676 0.3160; 0.5645 0.1634 0.0850; 0.3423 0.8758 0.8915; 0.3938 0.8454 0.6380; 0.3654 0.8640 0.3794; 0.3963 0.8655 0.1281; 0.4367 0.6134 0.8155; 0.3225 0.5887 0.5710; 0.4307 0.5925 0.3258; 0.3170 0.5895 0.0813; 0.3625 0.3735 0.8648; 0.4074 0.3704 0.6136; 0.3578 0.3616 0.3716; 0.4132 0.3732 0.1403; 0.4329 0.0981 0.8191; 0.3249 0.0916 0.5755; 0.4403 0.1073 0.3283; 0.3137 0.1098 0.0736; 0.0900 0.8848 0.9023; 0.1371 0.8926 0.6393; 0.1122 0.8844 0.3891; 0.1551 0.8749 0.1491; 0.1836 0.6437 0.8246; 0.0728 0.6590 0.5775; 0.1898 0.6437 0.3266; 0.0712 0.6454 0.0821; 0.1021 0.3670 0.9041; 0.1533 0.3955 0.6448; 0.1167 0.3922 0.3817; 0.1689 0.3599 0.1391; 0.1807 0.1518 0.8342; 0.0744 0.1572 0.5811; 0.1815 0.1519 0.3380; 0.0609 0.1311 0.0795"}}, "notes_on_the_results": {"doubts": ["The polar phase's softest strain has a modulus of 35 GPa in r²SCAN+rVV10, 31 GPa in PBEsol and 65 GPa in LDA, so the constants d that involve it are uncertain."]}, "run_times": ["one phase's search with PET-MAD, and its r²SCAN+rVV10 relaxations in our DFT code, 6 runs (96 atoms): 162 to 611 s each on 8 vCPUs (AMD EPYC).", "r²SCAN+rVV10 relaxations and responses to fields and strains, for 2 phases, in our DFT code (96 atoms): 2,911 s on 16 vCPUs (AMD EPYC).", "the phases relaxed again in r²SCAN, in our DFT code, with steps from PET-MAD (96 atoms): 308 s on 8 vCPUs (AMD EPYC).", "r²SCAN relaxations and responses to fields and strains, for 1 phase, in our DFT code (96 atoms): 696 s on 16 vCPUs (AMD EPYC).", "the phases relaxed again in PBEsol, in our DFT code, with steps from PET-MAD (96 atoms): 110 s on 8 vCPUs (AMD EPYC).", "PBEsol relaxations and responses to fields and strains, for 2 phases, in our DFT code (96 atoms): 1,292 s on 16 vCPUs (AMD EPYC).", "the phases relaxed again in LDA, in our DFT code, with steps from PET-MAD (96 atoms): 170 s on 8 vCPUs (AMD EPYC).", "LDA relaxations and responses to fields and strains, for 2 phases, in our DFT code (96 atoms): 1,036 s on 16 vCPUs (AMD EPYC).", "HSE06 relaxations and responses to fields and strains, for 2 phases, in our DFT code (96 atoms): 415 s on one H200."]}